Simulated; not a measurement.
{"formula": "RbBa2NpS5", "space_group": "Immm", "property": "Mössbauer parameters", "of": {"nucleus": "237Np"}, "method": {"name": "r²SCAN+rVV10", "program": "dft", "known_error": "In our tests its isomer shifts missed 6 measured ones by 6 mm/s on average, of a range of 92."}, "notes": ["The parameters are for atoms at rest. They are calculated with harder PAW data than usual. Velocities are for the γ ray of 59.54 keV. The coupling is eQVzz, for the ground level's tabulated quadrupole moment Q of +3886 mb (Stone, IAEA, INDC(NDS)-0833, 2021).", "The isomer shift is against NpAl₂, from the density at the nucleus by a straight line that is fitted to the measured shifts of 6 sites. So few sites, of which only one is in a metal, make the known error itself unsure. The one of Np(VI) was missed by 16 mm/s when it was left out of the fit. We haven't compared this nucleus's calculated couplings with measured ones.", "Spin–orbit coupling is left out, which can move the gradients at and beside Np. In our tests it moved some heavy elements' by next to nothing, and Bi's in Bi₂Se₃ by over half.", "The gradients are those of the magnetic state, whose order, uneven filling of the orbitals or slight distortion can give a site a gradient or an asymmetry that the structure's symmetry forbids.", "The remaining notes are on the crystal's structure and ground state.", "A partly filled 5f shell has several states in r²SCAN, and a calculation can end in one that is up to 0.1 eV per atom above the lowest, with another gap and another ranking of the magnetic orders.", "The ground state's moments on neptunium are the spins alone, without the orbital moments that spin–orbit coupling brings. The real moments on neptunium, and their order, may be quite different, or they may vanish.", "r²SCAN puts the filled 5f levels of neptunium too high and the empty ones too low, so the real gap may be much wider than r²SCAN's.", "The ground state's two gaps alone don't show whether spin–orbit coupling has inverted the bands.", "With spin–orbit coupling a gap in r²SCAN+rVV10 is usually too narrow, unless the bands are inverted, so it needn't be nearer the real one than the gap without.", "r²SCAN+rVV10 can choose the wrong magnetic order, or give one to a crystal that really has none."], "caution": "The crystal's structure or ground state is in some doubt; see the notes after the results.", "values": {"sites": {"Np": {"isomer_shift_mm_per_s": -23, "quadrupole_coupling_mm_per_s": null}}}, "structure": {"cell": {"a": 5.138, "b": 7.515, "c": 14.756}, "sites": [["Rb", "2a", 0, 0, 0], ["Ba", "4j", 0.5, 0, 0.2892], ["Np", "2c", 0.5, 0.5, 0], ["S", "2d", 0.5, 0, 0.5], ["S", "8l", 0, 0.2331, 0.3698]], "relaxed_in": "r²SCAN+rVV10", "starting_structure": "a calculated one from the Alexandria database"}, "ground_state": {"method": "r²SCAN+rVV10", "program": "dft", "energy_above_hull_meV_per_atom": 81, "magnetic_order": "antiferromagnetic", "kind_of_order_is_decided_in_this_method": false}, "notes_on_the_results": {"notes": ["At Np the calculation gives a quadrupole coupling eQVzz of +44.12 mm/s, from Vzz = +22.5 along b and η = 0.58, with Vzz in 10²¹ V/m².", "No quadrupole coupling is given as a value, since the f shell may be partly filled, and this calculation can't be relied on for which of its orbitals are filled.", "No hyperfine field is given, since at Np it usually comes mostly from the 5f electrons' orbital moment, which needs spin–orbit coupling.", "The remaining notes are on the crystal's structure and ground state.", "The magnetic order is undecided, since the lowest states are too close to rank with confidence."]}, "run_times": {"this_property": ["r²SCAN+rVV10 single point with electric field gradients (18 atoms, 128 k-points, spin-polarised, 800 eV cutoff): 12 min on 32 vCPUs (Intel Xeon)."]}}